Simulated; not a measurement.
{"formula": "Ti5CN4", "space_group": "Immm", "property": "band gap", "method": {"name": "HSE06, without phonons or spin–orbit coupling", "program": "dft", "known_error": "In our tests HSE06 closed several narrow gaps, of up to 0.3 eV, and an optical one of 0.75 eV. A zero can also be false where the real crystal has a lower symmetry."}, "notes": ["The calculation keeps the crystal's symmetry, so it could miss a gap that needs orbitals or charges to order, or atoms to pair."], "values": {"band_gap_eV": 0.0}, "structure": {"cell": {"a": 3.005, "b": 4.25, "c": 15.032}, "sites": [["Ti", "2a", 0, 0, 0], ["Ti", "4i", 0, 0, 0.1999], ["Ti", "4i", 0, 0, 0.4009], ["C", "2d", 0.5, 0, 0.5], ["N", "4j", 0.5, 0, 0.1008], ["N", "4j", 0.5, 0, 0.2987]], "relaxed_in": "r²SCAN", "starting_structure": "a calculated one from the Alexandria database"}, "ground_state": {"method": "r²SCAN", "program": "dft", "energy_above_hull_meV_per_atom": 7, "band_gap_eV": 0.0, "magnetic_order": "none"}, "run_times": {"this_property": ["HSE06 single point with band energies (10 atoms, 200 k-points, bands at 9 k-points): 1.9 min on 16 vCPUs (AMD EPYC).", "HSE06 single point (10 atoms, 200 k-points): 33 s on 16 vCPUs (AMD EPYC).", "Together these used 39 vCPU-minutes."]}}